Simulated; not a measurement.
{"formula": "PdPt2Se4", "space_group": "Fd-3m", "property": "optical response and colour of a metal", "method": {"name": "r²SCAN", "program": "dft", "known_error": "In our tests on 21 metals, its reflectance near 633 nm missed the measured one by 4 percentage points in the median, but by 19 to 28 in copper, TiN and AuAl₂, and in an earlier test by 38 in VN."}, "notes": ["The spectrum is that of independent particles, without local fields or spin–orbit coupling. The free electrons' damping isn't calculated, but taken as 0.1 eV. The transitions between bands are smeared by 0.1 eV, and their lifetimes, which would smooth peaks and dips, are left out.", "A reflectance is a flat surface's at normal incidence, and the colour is that of its mirror reflection in daylight. They and ε are means over polarisations. The film is free-standing and has that mean ε, and the sunlight is AM1.5G. The sphere is far smaller than the wavelength, and a value for a range is a mean over photon energy. The dip is the lowest clear local minimum from 390 to 750 nm, and its place is only rough."], "caution": "Some of these results are doubtful; see the notes after them.", "structure": {"origin_choice": 2, "cell": {"a": 10.554}, "sites": [["Pd", "8a", 0.125, 0.125, 0.125], ["Pt", "16d", 0.5, 0.5, 0.5], ["Se", "32e", 0.2611, 0.2611, 0.2611]], "relaxed_in": "r²SCAN", "starting_structure": "a calculated one from the Alexandria database"}, "values": {"unscreened_plasma_energy_of_free_electrons_eV": null, "lowest_plasmon_eV": null, "interband_onset_eV": null, "reflectance_percent": {"450 nm": 43, "550 nm": 56, "633 nm": 56, "650 nm": 56}, "permittivity_at_633_nm": {"ε1": 1.6, "ε2": 25}, "dip_in_reflectance": {"wavelength_nm": 400, "reflectance_percent": 35}, "interband_ε2": {"0.5 eV": 4.9, "0.75 eV": 5.7, "1 eV": 28, "1.25 eV": 33, "1.5 eV": 25, "2 eV": 24, "3 eV": 8.4, "5 eV": 4.2}, "colour_CIELAB": {"L*": 79, "a*": -4, "b*": 11, "C*": 12}, "sunlight_absorbed_by_an_opaque_piece_percent": 48, "daylight_through_a_10_nm_film_percent": 23, "absorption_of_a_small_sphere_in_water_um2_per_um3": {"400 to 700 nm": 18, "700 to 1350 nm": 3.4}, "mean_interband_ε2_from_800_to_2500_nm": 20}, "ground_state": {"method": "r²SCAN", "program": "dft", "energy_above_hull_meV_per_atom": 21, "magnetic_order": "none"}, "notes_on_the_results": {"notes": ["In this method it is a semimetal, whose few free carriers depend on how the Fermi level is smeared. Their plasma energy comes out about 1.4 eV, which is too rough to count as a value, and the plasmon gets none either.", "Up to 8 eV, the mean ε₂ of the transitions between bands has local peaks of 37 at 1.2 eV, 11 at 3.5 eV and 9.2 at 5.9 eV. It is already over 1 at 0.3 eV, the lowest energy that is looked at, so no onset is given.", "Between 0.5 and 5 eV, a small sphere of it in water absorbs with its most prominent peak at 4.04 eV, where its cross-section for each volume is 59 μm² per μm³ and ε is −0.88 + 6.2i. The sphere's plasmon needs ε₁ near −3.5 and a small ε₂."]}, "run_times": {"this_property": ["r²SCAN single point with independent-particle optics (14 atoms, 6×6×6 k-mesh, 234 bands, k·p interpolation between the k-points): 98 s on 4 vCPUs (AMD EPYC)."]}}